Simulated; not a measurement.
{"property": "capture of carriers at a defect's level", "host": "monoclinic HfO₂", "formula": "HfO2", "space_group": "P2_1/c", "defect": "Ti on a site of Hf", "symbol": "Ti_Hf", "level": "(-1/-2)", "series": ["Capture at the levels of Ti_Hf in monoclinic HfO₂", "Capture at the (-1/-2) level of Ti_Hf in monoclinic HfO₂, alone and with a neighbouring defect", "Capture at the (-1/-2) level of defects on a site of Hf in monoclinic HfO₂", "Capture at the (-1/-2) level of Ti on a cation's site, in several hosts"], "method": "Every value is calculated by DFT, and not measured, in our plane-wave PAW DFT code. Each is under its method's name: the screened hybrid HSE06; DD-r²SCAN, which is r²SCAN with a share of 1/ε∞ = 0.22 of unscreened exact exchange; the middle-range hybrid HISS; or plain r²SCAN, whose gap is too narrow. The cell has 144 sites, on r²SCAN's lattice, with one mean-value k-point and smooth cutoffs centred on 510 eV (HSE06 and HISS) and 540 eV (DD-r²SCAN and r²SCAN). Each charge's start came from a search of many sites, shapes and spins in r²SCAN and HSE06, on an earlier build. HSE06 relaxed those starts. To find two states that a downhill path joins, one charge's structure is then given the other charge and relaxed. Each method relaxed both states at those spins, and followed each along the line through the minima, with closed shells kept unpolarised. Lower electronic states were searched for at both minima's structures, and not at the other points. The points take a looser SCF tolerance than the default, which moved a test's energy by under 0.2 meV. Where the carrier leaves its orbital on the defect, the difference of the two curves is extended as a straight line. Levels have Kumagai and Oba's correction (Phys. Rev. B 89, 195205), and count from that method's own band edges. The ions beyond the cell are added, as a second vibration that a point charge displaces, to the relaxation energies, Huang–Rhys factors, light, barriers and cross-sections. Cross-sections follow Alkauskas, Yan and Van de Walle (Phys. Rev. B 90, 075202), on each method's anharmonic curves. All take HSE06's electron–phonon coupling with the bands within 26 meV of the edge, uncorrected for the cell's charge, and a point charge's Sommerfeld factor at HSE06's harmonic mean mass. That analysis is by our own code. There is no spin–orbit coupling, dispersion term, vibrational entropy or narrowing of the gap by vibrations.", "lab_check": {"result": "This kind missed most of the marks that were set before it was compared with measurements. Only its levels passed. The figures are HSE06's, mostly for Si, Ge and GaN, and no gate oxide or silicon nitride was checked.", "levels": "Passed in HSE06 and DD-r²SCAN, and missed in the other two. 55 of 57 were found, and missed by 0.13 eV on average (10% of the gap), and by up to 0.67. DD-r²SCAN's missed by 0.13, HISS's by 0.18 and r²SCAN's by 0.28. Differences within a host missed by 0.14 eV, which is 90% of their mean size, though those over 0.2 eV had the right sign in 93% of pairs. The only three in oxides (Ga₂O₃ and ZnO) were all about 0.4 eV too shallow (34 to 71% of their depth). HSE06's gaps of GaN and AlN are 8% too narrow, and the other hybrids' 5 to 16% too wide. Oxides' gaps may be further off.", "relaxation_energies": "Missed. 20 were too large by 0.17 eV on average (53% of the measured mean), as an offset and not a factor, and the other hybrids' were larger still. In GaN about 0.07 eV of that comes from how the measured ones are defined. Changes within a host were good to 28%, and those over 0.1 eV had the right sign in 96% of pairs. Ten phonon energies were 37% too low, largely as they leave out the ions beyond the cell.", "light": "Missed. All 16 energies were too low, by 0.45 eV on average (17%; DD-r²SCAN's missed by 12% and HISS's by 11%) and by up to 1.3 in ZnO, though changes over 0.2 eV within a host all had the right sign. Ten widths in GaN were within 11% on average, but their order was unreliable.", "cross_sections": "Missed badly. 30 of 44 got a value. The 16 that release under three times their relaxation energy were off by a median factor of 10, and by up to 10⁵. The other 14 were off by a median factor of about 6,000, and by up to 10¹⁰ or more, nearly all too low, as were all 7 at attractive centres.", "barriers": "Missed. The cross-sections' own had a value for only 11, which missed by 0.02 eV on average, or as much as their size. Of the 16 classical barriers on the curves, 8 were under 0.1 eV, and the rest were 0.12 to 2.3 eV. So a high barrier or a small cross-section here doesn't show that the real capture is slow."}, "known_error": "A random sample, of 69 levels of 25 defects, was repeated in HSE06 in a cell about twice as large, at one k-point. In gaps over 2 eV the levels moved by 0.3% of the gap on average, the relaxation energies by 1.5% of their mean and the barriers by 5% of theirs. In narrower gaps those were 1.3%, 7% and 27%, the last mostly in a few cases. Cross-sections typically moved under twofold, but at worst by over 10⁵ (in Ge). By the later, fuller set of those repeats, about one in nine distances between the minima, and one in seven Huang–Rhys factors, moved by 10% or more. Searching 26 crossings in all coordinates changed their barriers by about 20% of their mean, and lowered 5 by over 0.1 eV. In a small cell, VASP's HSE06 repeated 172 sums of the two relaxation energies to 0.3% of their mean in the wider gaps, and to 0.5% in the narrower. In one more it ended in another electronic state, and was 55% higher. A barrier that rests on an extended curve is rough. Searching 61 defects again, with three times the random moves, found a lower state at 7 of their 183 stable charges (4%).", "definitions": "Q is the mass-weighted distance along the straight line from the higher charge's minimum (x = 0) to the lower's (x = 1). A charge's relaxation energy is its energy at the other's structure above its own minimum. Its phonon energy is from the cell's curvature along Q about that minimum, and its Huang–Rhys factor counts the phonons in its relaxation. A barrier on the curves is the least classical energy at which the two states meet, with the carrier at its band's edge. Tunnelling or a crossing off the line can make a real activation energy far lower, and a repulsive centre's field adds to it. Marcus's is (released − λ)²/4λ, for the mean relaxation energy λ, where the two are within twofold. A capture is inverted if it releases more than the final charge's relaxation energy. Light's energies are vertical ones, between the level and that band's edge. They're given where they lie in the gap and both charges keep the carrier on the defect, and don't show that it glows. A width is at half height, for a Gaussian. It takes one vibration along the line for all those in the cell, and so is narrower than they would give wherever soft and stiff ones both take part. A cross-section is for direct capture by many phonons alone, into one final structure, and is the coefficient over √(3kT/m), with the density-of-states mass. It leaves out capture through excited or hydrogen-like states, other vibrations, Auger capture and light, so a real one can be far larger. The carrier is taken to be in its band, though many oxides trap holes by themselves. A host's atom between the sites, with an empty site beside it, has sometimes just swung aside by about 1 Å, with its bonds whole. A small v is a vacancy.", "notes_with_values_in_HSE06_unless_they_name_another_method": ["In this host HSE06 traps a hole with no defect, about 0.11 eV from its band's edge. So a defect binds one only by as much as its level is deeper than that."], "band_gap_eV": {"HSE06": 5.72, "DD-r²SCAN": 6.58, "HISS": 6.58, "r²SCAN": 4.59}, "level_above_valence_band_eV": {"HSE06": 5.32, "DD-r²SCAN": 5.67, "HISS": 5.88, "r²SCAN": 4.44}, "distance_between_the_minima_u½Å": {"HSE06": 1.44, "DD-r²SCAN": 1.45, "HISS": 1.46, "r²SCAN": 1.28}, "longest_move_of_an_atom_Å": {"HSE06": 0.12, "DD-r²SCAN": 0.11, "HISS": 0.12, "r²SCAN": 0.1}, "part_of_each_relaxation_energy_from_ions_beyond_the_cell_eV": 0.28, "states": [{"charge": -1, "net_spin_μB": 1, "structure_in_HSE06": "One Ti lies on a 7-fold site of Hf, with 7 O at 2.02 to 2.32 Å.", "relaxation_energy_eV": {"HSE06": 0.93, "DD-r²SCAN": 0.98, "HISS": 1.05, "r²SCAN": 0.74}, "phonon_energy_meV": {"HSE06": 52, "DD-r²SCAN": 54, "HISS": 56, "r²SCAN": 49}, "Huang_Rhys_factor": {"HSE06": 16.0, "DD-r²SCAN": 16.0, "HISS": 17.0, "r²SCAN": 13.0}}, {"charge": -2, "net_spin_μB": 2, "structure_in_HSE06": "One Ti lies on a 7-fold site of Hf, with 7 O at 2.14 to 2.33 Å.", "relaxation_is_a_rough_one_from_an_extended_curve_in": "r²SCAN", "relaxation_energy_eV": {"HSE06": 0.83, "DD-r²SCAN": 0.91, "HISS": 1.0, "r²SCAN": 0.6}, "phonon_energy_meV": {"HSE06": 48, "DD-r²SCAN": 50, "HISS": 52, "r²SCAN": 42}, "Huang_Rhys_factor": {"HSE06": 15.0, "DD-r²SCAN": 16.0, "HISS": 17.0, "r²SCAN": 11.0}}], "electron_capture": {"reaction": "Ti_Hf(-1) + e⁻ → Ti_Hf(-2)", "centre": "repulsive", "energy_released_eV": {"HSE06": 0.4, "DD-r²SCAN": 0.91, "HISS": 0.69, "r²SCAN": 0.14}, "barrier_on_the_curves_eV": {"HSE06": 0.06, "DD-r²SCAN": 0.0, "HISS": 0.03, "r²SCAN": 0.1}, "Marcus's_barrier_eV": {"HSE06": 0.07, "DD-r²SCAN": 0.0, "HISS": 0.03, "r²SCAN": 0.1}, "absorbed_light_that_frees_the_carrier_eV": {"HSE06": 1.32, "DD-r²SCAN": 1.89, "HISS": 1.74, "r²SCAN": 0.88}, "direct_multiphonon_cross_section_at_300_K_cm²": {"HSE06": 2.1e-17, "DD-r²SCAN": 1.8e-16, "HISS": 7.2e-17, "r²SCAN": 4.6e-18}, "its_range_among_the_hybrids_in_decades": 0.9, "in_HSE06": {"coupling_eV_per_u½Å": 0.059, "coupling_taken_at": "Ti_Hf(-2)", "Sommerfeld_factor_at_300_K": 0.009, "coefficient_at_300_K_cm³_per_s": 1.9e-10, "cross_section_cm²": {"150 K": 4e-18, "450 K": 4.8e-17}, "its_activation_energy_near_300_K_eV": 0.06}}, "hole_capture": {"reaction": "Ti_Hf(-2) + h⁺ → Ti_Hf(-1)", "centre": "attractive", "energy_released_eV": {"HSE06": 5.32, "DD-r²SCAN": 5.67, "HISS": 5.88, "r²SCAN": 4.44}, "barrier_rests_on_an_extended_curve_in": "HSE06, DD-r²SCAN, HISS and r²SCAN", "barrier_on_the_curves_eV": {"HSE06": "over 2.5", "DD-r²SCAN": "over 2.5", "HISS": "over 2.5", "r²SCAN": "over 2.5"}, "Marcus's_barrier_eV": {"HSE06": "over 2.5", "DD-r²SCAN": "over 2.5", "HISS": "over 2.5", "r²SCAN": "over 2.5"}, "emitted_light_eV": {"HSE06": 4.4, "DD-r²SCAN": 4.69, "HISS": 4.83, "r²SCAN": 3.71}, "its_width_at_0_K_eV": {"HSE06": 0.56, "DD-r²SCAN": 0.58, "HISS": 0.6, "r²SCAN": 0.51}, "doubts_on_the_cross_section": "In HSE06 the capture releases over three times its relaxation energy, where one vibration gives far too little, and other routes usually take over. An attractive centre often captures much faster through its hydrogen-like states.", "direct_multiphonon_cross_section_at_300_K_cm²": {"HSE06": "under 1e-24", "DD-r²SCAN": "under 1e-24", "HISS": "under 1e-24", "r²SCAN": "under 1e-24"}, "in_HSE06": {"coupling_eV_per_u½Å": 0.022, "coupling_taken_at": "Ti_Hf(-1)", "Sommerfeld_factor_at_300_K": 30.0}}, "agreement_between_methods": {"the_level_lies": {"in the gap's upper half": "HSE06, DD-r²SCAN, HISS and r²SCAN"}, "the_lower_barrier_on_the_curves_is": {"the electron's": "HSE06, DD-r²SCAN, HISS and r²SCAN"}, "the_electron's_capture_is": {"not inverted": "HSE06, DD-r²SCAN, HISS and r²SCAN"}, "the_hole's_capture_is": {"inverted": "HSE06, DD-r²SCAN, HISS and r²SCAN"}, "range_of_λ_among_the_hybrids_as_percent_of_its_mean": 16}, "atoms_in_HSE06": {"orbital_that_takes_the_carrier": "By Löwdin's projections at x = 0.5 and one k-point, which can make like atoms differ, it has 80% on Ti1 (mostly d), and 1% on the half of the atoms that is furthest from the defect.", "bonds_and_near_distances_that_change_most_Å_from_-1_to_-2": ["O1–Ti1 2.016 → 2.138", "O3–Ti1 2.054 → 2.172", "O2–Ti1 2.037 → 2.136", "O4–Ti1 2.183 → 2.255", "Hf2–O5 2.209 → 2.146", "O1–Hf1 2.031 → 1.971"], "columns": "atom | place at x = 0, in Å from the defect's middle | move to x = 1, in Å | moments at x = 0 and 1, in μB | Bader charges likewise", "nearest_atoms": ["Ti1 | 0.00 0.00 0.00 | 0.08 -0.01 0.01 | 0.88 1.58 | 2.10 1.67", "O1 | -1.14 1.47 0.78 | -0.03 0.07 0.01 | 0.01 0.03 | -1.34 -1.35", "O2 | -1.69 -1.12 -0.24 | -0.04 -0.01 -0.01 | 0.02 0.02 | -1.34 -1.35", "O3 | -0.69 0.63 -1.83 | -0.03 0.04 -0.06 | 0.00 0.02 | -1.34 -1.35", "O4 | 1.62 1.11 -0.96 | 0.10 0.04 -0.06 | 0.01 0.03 | -1.40 -1.42", "O5 | 0.67 -1.48 1.47 | 0.04 -0.06 0.06 | 0.01 0.03 | -1.40 -1.41", "O6 | 1.12 -1.58 -1.17 | 0.04 -0.05 -0.01 | 0.01 0.02 | -1.40 -1.40", "O7 | 1.19 1.05 1.69 | 0.05 0.03 0.03 | 0.01 0.02 | -1.40 -1.42", "Hf1 | -2.83 2.56 0.49 | 0.00 0.01 0.01 | 0.00 0.02 | 2.76 2.74", "Hf2 | -0.40 -3.02 2.64 | 0.01 0.00 0.00 | 0.00 0.01 | 2.77 2.77"]}, "curves_in_HSE06": {"columns": "x | Q in u½Å | the cell's energy in eV above its own minimum, of Ti_Hf(-1) | of Ti_Hf(-2). Brackets mark a point that the curve leaves out, as one charge's electrons are changing their state there or before it, and a dash one that wasn't obtained.", "points": ["-1.87 | -2.69 | 2.594 | –", "-1.39 | -2.00 | 1.409 | –", "-0.92 | -1.33 | 0.610 | –", "-0.46 | -0.66 | 0.147 | (0.861)", "0.00 | 0.00 | 0.000 | 0.543", "0.25 | 0.36 | 0.042 | 0.314", "0.50 | 0.72 | 0.165 | 0.141", "0.75 | 1.08 | 0.366 | 0.036", "1.00 | 1.44 | 0.642 | 0.000", "1.50 | 2.16 | 1.404 | 0.141", "2.03 | 2.92 | (2.505) | 0.597", "2.58 | 3.72 | – | 1.395", "3.17 | 4.56 | – | 2.594"]}, "repeats": {"HSE06_in_96_sites_at_one_k_point": {"level_above_valence_band_eV": 5.31, "distance_u½Å": 1.42, "relaxation_energies_eV": [0.92, 0.83], "barriers_eV": {"electron": 0.06, "hole": "over 2.5"}, "sum_of_that_cell's_own_two_relaxation_energies_at_those_structures_eV": {"HSE06 in our DFT code": 1.101, "HSE06 in VASP 6.6.1, at 600 eV": 1.088, "the RPA on HSE06's orbitals, in our DFT code, for which one k-point is rough, above all in a narrow gap": 1.083}}, "HSE06_in_288_sites_at_one_k_point": {"note": "A relaxation energy is a rough one, from an extended curve.", "level_above_valence_band_eV": 5.33, "distance_u½Å": 1.54, "relaxation_energies_eV": [0.92, 0.83], "barriers_eV": {"electron": 0.06, "hole": "over 2.5"}, "cross_sections_at_300_K_cm²": {"electron": 1.9e-17, "hole": "under 1e-24"}}}, "host_crystal": {"primitive_cell_Å": ["5.1136 0.0000 -0.0068", "0.0000 5.1816 0.0000", "-0.8647 0.0000 5.2237"], "supercell_matrix": [[-1, 2, -1], [1, 2, 1], [2, -1, -1]], "nearest_image_Å": 12.4, "means_over_directions_in_r²SCAN": {"optical_permittivity": 4.55, "static_permittivity": 17.6, "mean_longitudinal_optical_phonon_meV": 83}, "masses_of_one_band_and_valley_in_HSE06": {"electron": {"density_of_states": 1.6, "harmonic_mean": 1.3}, "hole": {"density_of_states": 3.1, "harmonic_mean": 2.7}}}, "run_times": ["HSE06 relaxation and search for lower electronic states in our DFT code, 2 runs (144 atoms): 54 to 80 s each on one H200.", "HSE06 relaxation and search for lower electronic states in our DFT code (144 atoms): 46 s on one H100.", "HSE06 in our DFT code: both charges' relaxations, the points of both curves, and the searches for lower electronic states (144 atoms): 400 s on one H100.", "HSE06 relaxation of the perfect supercell, and band edges in the primitive cell, in our DFT code, 3 runs (96 to 288 atoms): 12 to 42 s each on one H200.", "HSE06 electron–phonon couplings with the band edges in our DFT code, 2 runs (144 to 288 atoms): 246 to 1,023 s each on one H200.", "DD-r²SCAN in our DFT code: both charges' relaxations, the points of both curves, and the searches for lower electronic states (144 atoms): 430 s on one H200.", "DD-r²SCAN relaxation of the perfect supercell, and band edges in the primitive cell, in our DFT code (144 atoms): 17 s on one H200.", "HISS in our DFT code: both charges' relaxations, the points of both curves, and the searches for lower electronic states (144 atoms): 449 s on one H200.", "HISS relaxation of the perfect supercell, and band edges in the primitive cell, in our DFT code (144 atoms): 49 s on one H200.", "r²SCAN in our DFT code: both charges' relaxations, the points of both curves, and the searches for lower electronic states (144 atoms): 977 s on 32 vCPUs (AMD EPYC).", "r²SCAN relaxation of the perfect supercell, and band edges in the primitive cell, in our DFT code (144 atoms): 20 s on 32 vCPUs (AMD EPYC).", "HSE06 in our DFT code: both charges' relaxations, the points of both curves, and the searches for lower electronic states, 2 runs (96 to 288 atoms): 195 to 1,408 s each on one H200.", "two points in the RPA on HSE06's orbitals in our DFT code, in the small cell, 2 runs (96 atoms): 474 to 482 s each on one H200."]}